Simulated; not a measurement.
{"formula": "Nb3Ge", "space_group": "Pm-3n", "property": "relaxed structure and ground state", "method": {"name": "LAK", "program": "VASP 6.6.1", "in_general": "The crystal is relaxed with density functional theory in VASP, a plane-wave PAW code, using LAK, a meta-GGA functional, with spin. DFT starts from a learned potential's guess (PET-MAD or PET-OMat) where that lies near the starting structure, and from the starting structure too where the guess goes far. A few collinear magnetic orders are tried wherever a moment survives, and the relaxation keeps the starting symmetry unless such an order lowers it. All this is at 0 K, for perfectly ordered crystals, without zero-point energy, spin–orbit coupling, a Hubbard U or long-range dispersion forces. VASP gives the energies, forces and stresses, and our own optimiser moves the atoms and the cell, with the stress corrected for the finite cutoff."}, "caution": "Some of these results are doubtful; see the notes after them.", "values": {"volume_Å3_per_atom": 17.73, "density_g_per_cm3": 8.23, "formation_energy_eV_per_atom": -0.344, "band_gap_eV": 0.0, "magnetic_order": "ferromagnetic", "net_spin_moment_μB_per_formula_unit": 0.7, "largest_atomic_spin_moment_μB": 0.13}, "structure": {"cell": {"a": 5.215}, "sites": [["Nb", "6c", 0.25, 0, 0.5], ["Ge", "2a", 0, 0, 0]], "relaxed_in": "LAK", "starting_structure": "a calculated one from the Materials Project", "before_relaxation": {"space_group": "Pm-3n", "cell": {"a": 5.172}, "sites": [["Nb", "6c", 0.25, 0, 0.5], ["Ge", "2a", 0, 0, 0]]}}, "notes_on_the_results": {"notes": ["Relaxed Nb₃Ge: space group Pm-3n, 8 atoms in the primitive cell, 17.73 Å³ per atom, 8.23 g/cm³", "Neighbours: Nb has 10 Nb (2 at 2.61 and 8 at 3.19 Å) and 4 Ge at 2.92 Å. Ge has 12 Nb at 2.92 Å [icosahedron].", "Formation energy: −0.344 eV per atom, from bcc Nb (space group Im-3m) and Ge (space group Fd-3m).", "Magnetism: ferromagnetic, with a net moment of 0.70 μB per formula unit (μ₀M = 0.116 T). The moments within atomic spheres, whose radii are about 0.4 of each atom's shortest bond and so grow with it, are Nb 0.13 μB. DFT often gives a metal weak moments that the real one lacks, so these may not be real.", "This is the lowest state found from seven collinear starts. On the structure relaxed from parallel spins, rougher runs with fewer k-points give the states these energies in meV per Nb: parallel, 0; no moments, +3.9. With the full k-points, and relaxed only where that promised a gain, the best other state lies 4.4 meV per Nb higher.", "Band gap (LAK): none, so it is a metal. The density of states at the Fermi level, averaged over about 0.1 eV, is 1.07 per eV per atom. Its spin polarisation is 35%, in favour of the minority spin."]}, "run_times": {"this_calculation": ["VASP, LAK single point, 7 runs (8 atoms): from 1.8 min (256 k-points, light settings) to 9.5 min (500 k-points, spin-polarised) on 4 vCPUs (AMD EPYC), summing to 37 min.", "VASP, LAK single point, 3 runs (16 atoms, 128 k-points, spin-polarised, light settings): 5.7 to 10 min each on 16 vCPUs, summing to 25 min.", "The learned potential PET-OMat, finite-difference Hessian to precondition DFT's relaxation, 2 runs (8 atoms): 7 to 8 s each on 4 vCPUs (AMD EPYC).", "VASP, LAK relaxation, 2 runs (8 atoms, 128 k-points, spin-polarised, 3 steps): 16 min each on 4 vCPUs (AMD EPYC).", "VASP, LAK single point with band energies (8 atoms, 500 k-points, bands at 48 k-points, spin-polarised): 3.4 min on 16 vCPUs (AMD EPYC).", "Together these used 12 vCPU-hours."]}}